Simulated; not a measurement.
{"formula": "PbTe", "space_group": "Fm-3m", "property": "relaxed structure and ground state", "method": {"name": "revPBE", "program": "dft", "in_general": "The crystal is relaxed with density functional theory in a plane-wave PAW code, using revPBE, a GGA functional, with spin. DFT starts from a learned potential's guess (PET-MAD or PET-OMat) where that lies near the starting structure, and from the starting structure too where the guess goes far. A few collinear magnetic orders are tried wherever a moment survives, and the relaxation keeps the starting symmetry unless such an order lowers it. All this is at 0 K, for perfectly ordered crystals, without zero-point energy, spin–orbit coupling, a Hubbard U or long-range dispersion forces.", "caveats": ["Spin–orbit coupling, which is left out, may narrow or close this gap. In our tests on 186 insulators with lead, pooled over methods from PBE and r²SCAN to hybrids and G₀W₀, it took 0.3 eV off the gap in the median, and up to 1.4."]}, "structure": {"cell": {"a": 6.63}, "sites": [["Pb", "4a", 0, 0, 0], ["Te", "4b", 0.5, 0.5, 0.5]], "relaxed_in": "revPBE", "starting_structure": "a measured one from the Crystallography Open Database", "before_relaxation": {"space_group": "Fm-3m", "cell": {"a": 6.454}, "sites": [["Pb", "4a", 0, 0, 0], ["Te", "4b", 0.5, 0.5, 0.5]]}}, "values": {"volume_Å3_per_atom": 36.43, "density_g_per_cm3": 7.63, "formation_energy_eV_per_atom": -0.421, "band_gap_eV": 0.93, "least_direct_gap_eV": 0.93, "magnetic_order": "none"}, "measured": ["Measured at 298 K: a = 6.454 Å (Noda et al., Acta Crystallographica C, 1987; COD 9011358). The relaxed volume is 8.4% larger."], "notes_on_the_results": {"notes": ["Relaxed PbTe: space group Fm-3m, 2 atoms in the primitive cell, 36.43 Å³ per atom, 7.63 g/cm³", "Neighbours: Pb has 6 Te at 3.32 Å [PbTe₆ octahedron]. Te has 6 Pb at 3.32 Å.", "Formation energy: −0.421 eV per atom, from fcc Pb (space group Fm-3m) and trigonal Te (space group P3_121).", "Magnetism: no moments survive from a start with parallel spins.", "Band gap (revPBE): 0.93 eV, direct, at L. Spin–orbit coupling, which is left out, may narrow or close this gap. In our tests on 186 insulators with lead, pooled over methods from PBE and r²SCAN to hybrids and G₀W₀, it took 0.3 eV off the gap in the median, and up to 1.4."]}, "run_times": {"this_calculation": ["revPBE single point (2 atoms, 5×5×5 k-mesh, spin-polarised): 2 s on 4 vCPUs (Intel Xeon).", "revPBE relaxation, 2 runs (2 atoms): 2 s (5×5×5 k-mesh, 5 steps) and 16 s (8×8×8 k-mesh, 2 steps) on 4 vCPUs (Intel Xeon).", "revPBE single point with band energies, 2 runs (2 atoms, 7×7×7 k-mesh): 4 s (bands at 3 k-points) and 5 s (bands at 72 k-points) on 4 vCPUs (Intel Xeon).", "Together these used 1.9 vCPU-minutes."]}}